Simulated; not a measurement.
{"formula": "CaFeF6", "space_group": "P-1", "property": "lattice thermal conductivity", "of": {"temperature_K": 300}, "method": {"name": "harmonic phonons by finite displacements in r²SCAN+U", "program": "Our DFT code for the forces and phonopy 4.13 for the interpolation, with our own scripts for the force constants and sums", "known_error": "In our tests of r²SCAN, 11 of 136 crystals with a measured structure had an imaginary mode, and in 7 crystals whose lowest mode was at 20i to 73i cm⁻¹, VASP's lay within 9 cm⁻¹ of it."}, "notes": ["Wavevectors q are in the reciprocal axes of the conventional cell.", "The remaining notes are on the crystal's structure and ground state.", "In our tests on five chlorides and bromides, the gap in r²SCAN with a U was up to 1.5 eV too narrow. We have tested no fluoride, whose gap may be several eV too narrow.", "r²SCAN+U can choose the wrong magnetic order, or give one to a crystal that really has none.", "With a U, an order of the d orbitals can distort a crystal far more than it really does."], "caution": "Some of these results are doubtful; see the notes after them.", "values": {"conductivity_W_per_m_K": null}, "structure": {"cell": {"a": 4.872, "b": 5.281, "c": 5.384, "alpha": 66.87, "beta": 67.22, "gamma": 63.71}, "sites": [["Ca", "1a", 0, 0, 0], ["Fe", "1h", 0.5, 0.5, 0.5], ["F", "2i", 0.1433, 0.7197, 0.7141], ["F", "2i", 0.2763, 0.5595, 0.2782], ["F", "2i", 0.4076, 0.1536, 0.7355]], "relaxed_in": "r²SCAN+U (U = 2.5 eV on Fe)", "starting_structure": "a calculated one from the Materials Project"}, "ground_state": {"method": "r²SCAN+U", "program": "our DFT code", "energy_above_hull_meV_per_atom": 30, "magnetic_order": "ferromagnetic", "kind_of_order_is_decided_in_this_method": false}, "notes_on_the_results": {"notes": ["No conductivity was calculated, since the Boltzmann equation needs every phonon to be real.", "There are imaginary modes at 3 of the 8 wavevectors that were calculated. The lowest calculated mode is 45i cm⁻¹ at q = (0, 1/2, 0). It has 82% of its kinetic energy on F and 18% on Ca. F moves furthest. So the crystal would distort at 0 K, unless zero-point motion prevents it. Heat can make such a structure stable, which harmonic phonons can't show.", "Its d or f orbitals are ordered, and how its modes split depends on which of their states the search found.", "The remaining notes are on the crystal's structure and ground state.", "The crystal's relaxation began in space group R-3 with 8 atoms in the primitive cell, and didn't keep that symmetry.", "The crystal lies 30 meV per atom above another structure of this formula, one from our own calculations in space group C2/c.", "The magnetic order is undecided, since the lowest states are too close to rank with confidence."]}, "run_times": {"this_property": ["Our DFT code, r²SCAN+U single point, 124 runs (spin-polarised): from 18 s (8 atoms, 576 k-points) to 55 s (16 atoms, 288 k-points) on 16 vCPUs (AMD EPYC), summing to 82 min.", "Our DFT code, PBEsol+U single point, 4 runs (8 atoms, spin-polarised): from 7 s (48 k-points, light settings) to 10 s (100 k-points) on 4 vCPUs (AMD EPYC), summing to 34 s.", "Our DFT code, PBEsol+U single point, 2 runs (8 atoms, spin-polarised): 12 s (384 k-points) and 12 s (7×7×7 k-mesh) on 16 vCPUs (AMD EPYC).", "Our DFT code, PBEsol+U search for the lowest filling of the orbitals, 2 runs (8 atoms, 3×3×3 k-mesh, spin-polarised, light settings): 5 s each on 4 vCPUs (AMD EPYC).", "Our DFT code, PBEsol+U relaxation, 2 runs (8 atoms, 180 k-points, spin-polarised): 8 s (2 steps) and 21 s (11 steps) on 16 vCPUs (AMD EPYC).", "Our DFT code, PBEsol+U single point with band energies, 2 runs (8 atoms, 7×7×7 k-mesh, spin-polarised): 13 s (bands at 65 k-points) and 15 s (bands at 487 k-points) on 16 vCPUs (AMD EPYC).", "Our DFT code, PBEsol+U DFPT permittivity and Born charges with their ground state (8 atoms, 7×7×7 k-mesh, further k-points of its own for the field's response, spin-polarised): 50 s on 16 vCPUs (AMD EPYC).", "phonopy, phonon spectrum and thermal properties from given force constants (8 atoms): 4 s on 4 vCPUs (AMD EPYC).", "phonopy, phonon density of states from given force constants (8 atoms): 3 s on 4 vCPUs (AMD EPYC).", "Together these used 23 vCPU-hours."]}}